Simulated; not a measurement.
{"formula": "K2ZrGe2O6", "space_group": "C2/m", "property": "electric field gradients and quadrupole couplings", "method": {"name": "r²SCAN", "program": "dft", "known_error": "In our tests on 74 crystals, 83 quadrupole couplings of various elements lay typically 10% from the measured ones, and within 25% four times in five, though small ones can be far off."}, "notes": ["The gradients are for atoms at rest. Vzz is the tensor's principal value of largest size. A coupling is the size of eQVzz/h, for the isotope's tabulated quadrupole moment Q (Stone, IAEA, INDC(NDS)-0833, 2021). A site's number counts its element's sites in the structure's order.", "The remaining notes are on the crystal's structure and ground state.", "The gap in r²SCAN is typically 20 to 30% too narrow, by our tests."], "structure": {"cell": {"a": 9.901, "b": 5.806, "c": 6.822, "beta": 121.72}, "sites": [["K", "4i", 0.209, 0, 0.6863], ["Zr", "2a", 0, 0, 0], ["Ge", "4i", 0.4519, 0, 0.2972], ["O", "4i", 0.2436, 0, 0.1324], ["O", "8j", 0.0283, 0.2521, 0.2401]], "relaxed_in": "r²SCAN", "starting_structure": "a calculated one from the Alexandria database"}, "values": {"sites": {"K": {"Vzz_1e21_V_per_m2": -0.92, "asymmetry": 0.35, "Vzz_axis": "at 49° to its shortest bond (to O)", "isotope": "39K", "quadrupole_coupling_size_MHz": 1.34, "highest_NQR_line_MHz": 0.686}, "Zr": {"Vzz_1e21_V_per_m2": 2.04, "asymmetry": 0.67, "isotope": "91Zr", "quadrupole_coupling_size_MHz": 8.67, "highest_NQR_line_MHz": 2.42}, "Ge": {"Vzz_1e21_V_per_m2": -3.55, "asymmetry": 0.05, "isotope": "73Ge", "quadrupole_coupling_size_MHz": 16.8, "highest_NQR_line_MHz": 2.81}, "O1": {"Vzz_1e21_V_per_m2": 8.44, "asymmetry": 0.01, "isotope": "17O", "quadrupole_coupling_size_MHz": 5.22, "highest_NQR_line_MHz": 1.57}, "O2": {"Vzz_1e21_V_per_m2": 8.23, "asymmetry": 0.09, "isotope": "17O", "quadrupole_coupling_size_MHz": 5.1, "highest_NQR_line_MHz": 1.53}}}, "ground_state": {"method": "r²SCAN", "program": "dft", "energy_above_hull_meV_per_atom": 15, "magnetic_order": "none"}, "run_times": {"this_property": ["r²SCAN single point with electric field gradients (11 atoms, 240 k-points): 20 s on 4 vCPUs (Intel Xeon)."]}}